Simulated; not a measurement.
{"formula": "InTa2F11", "space_group": "Ibam", "property": "Bader charges", "method": {"name": "r²SCAN, with Bader's analysis of the density", "program": "our DFT code", "known_error": "In our tests on over 100 crystals, our DFT code's and VASP's mean charges of an element differed by 0.01 e in the median, and by about 0.3 e at most, in perchlorates, where our DFT code's match a calculation with all the electrons."}, "notes": ["A Bader charge is not an oxidation state: in a salt it's usually smaller, and in an alloy it also counts how the atoms share the space.", "Our own script averages the atoms' charges, and gives any maximum of the density on a bond between two like atoms of a non-metal or metalloid to those atoms.", "The values leave out spin–orbit coupling.", "The remaining notes are on the crystal's structure and ground state.", "The gap of a halide in r²SCAN is typically 25 to 35% too narrow, by our tests.", "With spin–orbit coupling a gap in r²SCAN is usually too narrow, so it needn't be nearer the real one than the gap without."], "values": {"mean_charges_e": {"In": 1.02, "Ta": 3.28, "F": -0.69}, "mean_basin_volumes_Å3": {"In": 29.4, "Ta": 8.8, "F": 15.1}}, "structure": {"cell": {"a": 7.865, "b": 10.095, "c": 12.845}, "sites": [["In", "4a", 0, 0, 0.25], ["Ta", "8j", 0.1136, 0.3141, 0], ["F", "4d", 0.5, 0, 0], ["F", "8j", 0.1344, 0.7103, 0], ["F", "16k", 0.0989, 0.1807, 0.1034], ["F", "16k", 0.2366, 0.4034, 0.1051]], "relaxed_in": "r²SCAN", "starting_structure": "a calculated one from the Alexandria database"}, "ground_state": {"method": "r²SCAN", "program": "our DFT code", "energy_above_hull_meV_per_atom": 45, "magnetic_order": "none"}, "notes_on_the_results": {"notes": ["The basins leave out 16% of the cell, where the density is under 0.001 electrons per bohr³."]}, "run_times": {"this_property": ["Our DFT code, r²SCAN single point with Bader charges (28 atoms, 75 k-points): 14 s on 16 vCPUs (AMD EPYC)."]}}